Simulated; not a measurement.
{"formula": "Rb2SrCdBi2", "space_group": "Pmc2_1", "property": "relaxed structure and formation energy", "method": {"name": "r²SCAN+rVV10", "program": "our DFT code"}, "notes": ["The hull is built from a list of measured and predicted phases of these elements, in the same method. Most of those were relaxed by a learned potential and then loosely by DFT, which in a few left the potential's cell as it was.", "Without spin–orbit coupling, which lowers free atoms of Tl, Pb, Bi and Po, the cohesive energy is too high.", "A label such as Rb1 counts that element's sites, in the structure's order.", "The formation energy is relative to bcc Rb, fcc Sr (ferromagnetic in r²SCAN+rVV10, unlike the real metal; the moments lower that metal by about 8 meV per Sr atom), hcp Cd and rhombohedral Bi.", "Our list of phases has no other structure of this formula, so none was compared.", "Without spin–orbit coupling, the gap in r²SCAN+rVV10 of a compound of Pb, Bi or Po can be far wider than the real one, as it is in PbTe and Bi₂Te₃.", "With spin–orbit coupling a gap in r²SCAN+rVV10 is usually too narrow, so it needn't be nearer the real one than the gap without."], "caution": "Some of these results are doubtful; see the notes after them.", "structure": {"cell": {"a": 5.108, "b": 10.323, "c": 8.351}, "sites": [["Rb", "2a", 0, 0.1609, 0], ["Rb", "2b", 0.5, 0.0746, 0.3082], ["Sr", "2a", 0, 0.4609, 0.3355], ["Cd", "2b", 0.5, 0.3288, 0.6822], ["Bi", "2a", 0, 0.1947, 0.5795], ["Bi", "2b", 0.5, 0.3934, 0.0521]], "relaxed_in": "r²SCAN+rVV10", "before_relaxation": {"source": "a calculated one, made by putting other elements into a structure from the Materials Project or the Crystallography Open Database and relaxing it with the learned potential PET-OMat", "space_group": "Pmc2_1", "cell": {"a": 5.219, "b": 10.492, "c": 8.648}, "sites": [["Rb", "2a", 0, 0.1608, 0], ["Rb", "2b", 0.5, 0.0917, 0.3258], ["Sr", "2a", 0, 0.4626, 0.3438], ["Cd", "2b", 0.5, 0.3322, 0.6904], ["Bi", "2a", 0, 0.1989, 0.5922], ["Bi", "2b", 0.5, 0.3934, 0.0591]]}}, "values": {"formation_energy_eV_per_atom": -0.665, "energy_above_hull_meV_per_atom": 0, "cohesive_energy_eV_per_atom": 2.34, "band_gap_eV": 0.13, "gap_is_direct": true, "least_direct_gap_eV": 0.13, "density_g_per_cm3": 5.95, "volume_Å3_per_atom": 36.69, "magnetic_order": "none", "formation_energy_with_spin_orbit_eV_per_atom": -0.654, "band_gap_with_spin_orbit_eV": 0.0, "states_at_fermi_level_with_spin_orbit_per_eV_per_atom": null, "dimensions_of_bonding": 3, "is_polar": true, "nearest_neighbours_Å": {"Cd–Bi": 3.03, "Sr–Bi": 3.42, "Rb–Bi": 3.53}, "neighbours": {"Rb1": "4 Bi (3 at 3.53 and 1 at 3.73 Å), 4 Rb (2 at 3.73 and 2 at 3.87 Å), 2 Cd at 4.07 Å and 2 Sr at 4.14 and 4.18 Å", "Rb2": "5 Bi (2 at 3.63, 1 at 3.93 and 2 at 4.23 Å), 6 Rb (2 at 3.73, 2 at 3.87 and 2 at 4.45 Å) and 2 Cd at 4.08 and 4.29 Å", "Sr": "5 Bi (1 at 3.42, 2 at 3.47 and 2 at 3.55 Å), 4 Cd (2 at 3.59 and 2 at 4.09 Å) and 2 Rb at 4.14 and 4.18 Å [1 more Bi at 4.15 Å]", "Cd": "4 Bi (2 at 3.03, 1 at 3.07 and 1 at 3.16 Å), 4 Sr (2 at 3.59 and 2 at 4.09 Å) and 4 Rb (2 at 4.07, 1 at 4.08 and 1 at 4.29 Å)", "Bi1": "2 Cd at 3.03 Å (115° apart), 1 Sr at 3.42 Å and 6 Rb (4 at 3.53 to 3.73 and 2 at 4.23 Å) [1 more Sr at 4.15 Å]", "Bi2": "2 Cd at 3.07 and 3.16 Å, 4 Sr (2 at 3.47 and 2 at 3.55 Å) and 3 Rb (2 at 3.53 and 1 at 3.93 Å)"}, "lowest_mixture_of_other_formulas": [{"formula": "RbCdBi", "space_group": "P4/nmm", "share_of_atoms": 0.5, "formation_energy_eV_per_atom": -0.422, "structure_is_from": "OQMD"}, {"formula": "RbSrBi", "space_group": "Pnma", "share_of_atoms": 0.5, "formation_energy_eV_per_atom": -0.882, "structure_is_from": "OQMD"}], "energy_above_that_mixture_meV_per_atom": -14}, "notes_on_the_results": {"notes": ["DFT reaches this structure both by itself and after a learned potential has taken the relaxation's first steps. No distortion of lower symmetry was looked for, except any that an order of spins or orbitals brings, so the crystal may be unstable against one.", "The values with spin–orbit coupling rest on a further run, with no atom moved. All the others leave it out. In our tests on six compounds, our DFT code and VASP differed by 0.01 eV per atom on average in the coupling's effect on the formation energy. Its states at the Fermi level have no value with spin–orbit coupling, since the mesh of k-points doesn't resolve so few.", "With a gap as narrow as this crystal's, r²SCAN+rVV10 can put the wrong valley lowest, as it does in Ge.", "The relaxed crystal is itself among the listed phases, one from Alexandria.", "No moments survive from a start with parallel spins.", "The band gap is direct, at Γ.", "With spin–orbit coupling any gap is at most 0.01 eV."], "on_the_method": {"known_error": "On compounds with a large volume per atom in our tests, it missed measured formation enthalpies by 0.06 eV per atom and volumes by 1.7% on average. Its competing phases and elements may have used any of our builds. Put on one zero, their energies agreed within 0.13 meV per atom in nine of ten, but about one magnetic run in fifty ended in another state."}}, "run_times": {"relaxation_and_ground_state": ["Our DFT code, r²SCAN+rVV10 single point, 7 runs (12 atoms): from 25 s (24 k-points, spin-polarised) to 61 s (96 k-points) on 4 vCPUs (Intel Xeon), summing to 4.9 min.", "Our DFT code, r²SCAN+rVV10 relaxation, 3 runs (12 atoms): from 14 s (36 k-points, 5 steps) to 39 s (90 k-points, 6 steps) on 16 vCPUs (Intel Xeon), summing to 69 s.", "Our DFT code, r²SCAN+rVV10 single point with band energies (12 atoms, 48 k-points, bands at 87 k-points): 50 s on 16 vCPUs (Intel Xeon).", "Our DFT code, r²SCAN+rVV10 single point with band energies, 2 runs (12 atoms, 48 k-points, bands at 4 k-points): 38 to 39 s each on 4 vCPUs (Intel Xeon).", "Our DFT code, r²SCAN+rVV10+SOC single point with band energies, 2 runs (12 atoms, 45 k-points): 21 s (with a search for the band edges over many further k-points) and 34 s (bands at 12 k-points) on 16 vCPUs.", "Our DFT code, r²SCAN+rVV10+SOC single point with density of states (12 atoms, 54 k-points, 432-point k-mesh for the density of states): 6.0 min on 16 vCPUs (Intel Xeon).", "Together these used 2.8 vCPU-hours."]}}